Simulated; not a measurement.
{"formula": "TiPt4Al3", "space_group": "Pmma", "property": "electric field gradients and quadrupole couplings", "method": {"name": "r²SCAN", "program": "dft", "known_error": "These runs use's own PAW data, which differ from the ground state's."}, "notes": ["The gradients are for atoms at rest. Vzz is the tensor's principal value of largest size. A coupling is the size of eQVzz/h, for the isotope's tabulated quadrupole moment Q (Stone, IAEA, INDC(NDS)-0833, 2021). A site's number counts its element's sites in the structure's order.", "Spin–orbit coupling is left out, which can move the gradients at and beside Pt. In our tests it moved some heavy elements' by next to nothing, and Bi's in Bi₂Se₃ by over half."], "caution": "Some of these results are doubtful; see the notes after them.", "values": {"sites": {"Ti": {"Vzz_1e21_V_per_m2": 1.4, "asymmetry": 0.34, "isotope": "49Ti", "quadrupole_coupling_size_MHz": 8.38, "highest_NQR_line_MHz": 1.78}, "Pt1": {"Vzz_1e21_V_per_m2": 5.91, "asymmetry": 0.27, "Vzz_axis": "at 58° to its shortest bond (to Al)"}, "Pt2": {"Vzz_1e21_V_per_m2": -4.76, "asymmetry": 0.32, "Vzz_axis": "along b (towards a neighbouring Pt)"}, "Al1": {"Vzz_1e21_V_per_m2": -1.82, "asymmetry": 0.7, "isotope": "27Al", "quadrupole_coupling_size_MHz": 6.45, "highest_NQR_line_MHz": 1.79}, "Al2": {"Vzz_1e21_V_per_m2": 0.94, "asymmetry": 0.03, "isotope": "27Al", "quadrupole_coupling_size_MHz": 3.33, "highest_NQR_line_MHz": 0.999}, "Al3": {"Vzz_1e21_V_per_m2": 0.22, "asymmetry": 0.12, "isotope": "27Al", "quadrupole_coupling_size_MHz": 0.77, "highest_NQR_line_MHz": 0.23}}}, "structure": {"cell": {"a": 9.106, "b": 5.604, "c": 4.611}, "sites": [["Ti", "2a", 0, 0, 0], ["Pt", "4h", 0, 0.2512, 0.5], ["Pt", "4k", 0.25, 0.2495, 0.0905], ["Al", "2b", 0, 0.5, 0], ["Al", "2e", 0.25, 0, 0.5793], ["Al", "2f", 0.25, 0.5, 0.5892]], "relaxed_in": "r²SCAN", "starting_structure": "a calculated one from the Alexandria database"}, "ground_state": {"method": "r²SCAN", "program": "dft", "energy_above_hull_meV_per_atom": 77, "magnetic_order": "none"}, "notes_on_the_results": {"notes": ["By Löwdin's projections in the DFT code, Pt1's d orbitals hold 9.01 electrons, and dxy + dx²−y² − (dxz + dyz)/2 − dz² is −0.07, with z along the axis of Vzz; Pt2's d orbitals hold 9.01 electrons, and dxy + dx²−y² − (dxz + dyz)/2 − dz² is +0.06, with z along the axis of Vzz. These counts move charge from anions to cations, so they compare only between sites with like neighbours, and to about 0.03 electron. A positive imbalance makes Vzz more positive, but uneven p orbitals, which aren't counted, often outweigh it.", "The gradient at Pt1 and Pt2 is what is left of large parts that cancel.", "At Ti, Al1, Al2 and Al3, a coarser mesh of k-points may change the gradient by up to a quarter, or by 0.04 × 10²¹ V/m² where it is small.", "We haven't compared a gradient at Pt1 and Pt2 with measurement, so the known error doesn't cover it."]}, "run_times": {"this_property": ["r²SCAN single point with electric field gradients (16 atoms, 792 k-points): 2.6 min on 4 vCPUs (Intel Xeon).", "r²SCAN single point with electric field gradients on a coarser k-mesh as a check (16 atoms, 392 k-points): 77 s on 4 vCPUs (Intel Xeon).", "r²SCAN single point (16 atoms, 392 k-points): 25 s on 16 vCPUs (Intel Xeon).", "Together these used 22 vCPU-minutes."]}}